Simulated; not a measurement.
{"formula": "CaAuGa5", "space_group": "P4/mmm", "property": "optical response and colour of a metal", "method": {"name": "r²SCAN", "program": "dft", "known_error": "In our tests on 21 metals, its reflectance near 633 nm missed the measured one by 4 percentage points in the median, but by 19 to 28 in copper, TiN and AuAl₂, and in an earlier test by 38 in VN."}, "notes": ["The spectrum is that of independent particles, without local fields or spin–orbit coupling. The free electrons' damping isn't calculated, but taken as 0.1 eV. The transitions between bands are smeared by 0.1 eV, and their lifetimes, which would smooth peaks and dips, are left out.", "A reflectance is a flat surface's at normal incidence, and the colour is that of its mirror reflection in daylight. They and ε are means over polarisations. The film is free-standing and has that mean ε, and the sunlight is AM1.5G. The sphere is far smaller than the wavelength, and a value for a range is a mean over photon energy.", "The lowest plasmon is taken as the first energy at which ε₁ rises through zero with an ε₂ under 2, or under 5 if that zero is sharp. The strongest peak of energy loss can lie far higher. Over 8 eV ε₁ often grazes zero, so the plasmon can be many eV wide, and another zero could have counted. Its energy hasn't been tested against measurement."], "structure": {"cell": {"a": 4.45, "c": 6.867}, "sites": [["Ca", "1a", 0, 0, 0], ["Au", "1b", 0, 0, 0.5], ["Ga", "1c", 0.5, 0.5, 0], ["Ga", "4i", 0, 0.5, 0.2893]], "relaxed_in": "r²SCAN", "starting_structure": "a calculated one from the Alexandria database"}, "values": {"unscreened_plasma_energy_of_free_electrons_eV": 6.41, "least_unscreened_plasma_energy_over_polarisations_eV": 5.63, "polarisation_of_plasmon_and_onset": "across c", "lowest_plasmon_eV": 13.59, "interband_onset_eV": null, "reflectance_percent": {"450 nm": 69, "550 nm": 71, "633 nm": 70, "650 nm": 70}, "permittivity_at_633_nm": {"ε1": -15, "ε2": 27}, "interband_ε2": {"0.5 eV": 84, "0.75 eV": 56, "1 eV": 39, "1.25 eV": 36, "1.5 eV": 31, "2 eV": 26, "3 eV": 12, "5 eV": 5.1}, "plasmonic_quality_−ε1/ε2_at_633_nm": 0.55, "colour_CIELAB": {"L*": 87, "a*": -1, "b*": 2, "C*": 2}, "sunlight_absorbed_by_an_opaque_piece_percent": 27, "daylight_through_a_10_nm_film_percent": 17, "width_of_hyperbolic_range_eV": 0.0, "absorption_of_a_small_sphere_in_water_um2_per_um3": {"400 to 700 nm": 13, "700 to 1350 nm": 3.3}, "mean_interband_ε2_from_800_to_2500_nm": 46}, "ground_state": {"method": "r²SCAN", "program": "dft", "energy_above_hull_meV_per_atom": 142, "magnetic_order": "none"}, "notes_on_the_results": {"notes": ["The free electrons' plasma energy is 6.41 eV (6.8 across c and 5.6 along c). The plasmon is given for light polarised across c, where the crystal conducts best. With the transitions between bands, the lowest plasmon lies at 13.59 eV, where that polarisation's ε₁ rises through zero and ε₂, with the free electrons' part, is 0.39.", "For light polarised across c, the ε₂ of the transitions between bands is already over 1 at 0.3 eV, the lowest energy that is looked at, so no onset is given. A clear window, in which it stays under 1 just above the plasmon, is looked for only where the plasmon lies under 5 eV.", "The absorption of a small sphere of it in water has no strong, clear peak between 0.5 and 5 eV, but rises to 93 μm² per μm³ by 5 eV. The sphere's plasmon needs ε₁ near −3.5 and a small ε₂."]}, "run_times": {"this_property": ["r²SCAN single point with independent-particle optics (7 atoms, 490 k-points, 245-point k-mesh for the optics, 93 bands, k·p interpolation between the k-points): 54 s on 4 vCPUs (Intel Xeon)."]}}